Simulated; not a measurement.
{"formula": "Mn4Cu2Ga3", "space_group": "P-6m2", "property": "Bader charges", "method": {"name": "r²SCAN, with Bader's analysis of the density", "program": "our DFT code", "known_error": "In our tests on over 100 crystals, our DFT code's and VASP's mean charges of an element differed by 0.01 e in the median, and by about 0.3 e at most, in perchlorates, where our DFT code's match a calculation with all the electrons."}, "notes": ["Sites are numbered by element in the order of the structure's list, and are given only where an element's atoms differ by 0.05 e or more.", "A Bader charge is not an oxidation state: in a salt it's usually smaller, and in an alloy it also counts how the atoms share the space.", "Our own script averages the atoms' charges, and gives any maximum of the density on a bond between two like atoms of a non-metal or metalloid to those atoms.", "Electrons between the atoms, as in an electride, count as an atom's unless the density has a maximum there.", "The remaining notes are on the crystal's structure and ground state.", "r²SCAN can give a metal moments that are too large, or that the real one lacks, and can choose the wrong order.", "r²SCAN's large moments on Mn made several metals' volumes over 5% too large in our tests."], "structure": {"cell": {"a": 4.23, "c": 16.226}, "sites": [["Mn", "2g", 0, 0, 0.0837], ["Mn", "2g", 0, 0, 0.2487], ["Mn", "2g", 0, 0, 0.4178], ["Mn", "2h", "1/3", "2/3", 0.3325], ["Cu", "1c", "1/3", "2/3", 0], ["Cu", "1f", "2/3", "1/3", 0.5], ["Cu", "2i", "2/3", "1/3", 0.1716], ["Ga", "1d", "1/3", "2/3", 0.5], ["Ga", "1e", "2/3", "1/3", 0], ["Ga", "2h", "1/3", "2/3", 0.1655], ["Ga", "2i", "2/3", "1/3", 0.3361]], "relaxed_in": "r²SCAN", "starting_structure": "a calculated one from the Alexandria database"}, "values": {"mean_charges_e": {"Mn": 0.42, "Cu": -0.39, "Ga": -0.3}, "charges_of_unlike_sites_e": {"Mn1": 0.55, "Mn2": 0.46, "Mn3": 0.45, "Mn4": 0.22, "Ga1": -0.31, "Ga2": -0.11, "Ga3": -0.25, "Ga4": -0.44}, "mean_basin_volumes_Å3": {"Mn": 12.7, "Cu": 13.9, "Ga": 15.7}}, "ground_state": {"method": "r²SCAN", "program": "our DFT code", "energy_above_hull_meV_per_atom": 39, "magnetic_order": "antiferromagnetic"}, "run_times": {"this_property": ["Our DFT code, r²SCAN single point with Bader charges (36 atoms, 288 k-points, spin-polarised): 11 min on 16 vCPUs (Intel Xeon)."]}}